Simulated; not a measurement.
{"formula": "KLiScBr5", "space_group": "C2/c", "property": "orbital make-up of the electronic states", "method": {"name": "r²SCAN+rVV10, with Löwdin's projections of the states", "program": "our DFT code", "known_error": "In our tests on 61 crystals, our DFT code and VASP agreed within 0.05 eV on a centre and 1 point on a share nine times in ten, but another choice of orbitals often changes a share by 10 to 60% of itself, and typically moves a centre by 0.1 eV, or by 0.3 for an early metal's d and 0.7 for a metal's p."}, "notes": ["Our DFT code projects the states on free atoms' orbitals, made orthogonal by Löwdin's method, and our own script averages over energy, so counts and shares are approximate.", "A shell's centre is the mean energy of the middle 80% of its filled states, over all its element's atoms, and its marks are the means around their 10% and 90% points. Its count includes its share of the bonds, so a formally empty shell has one too.", "Energies are from the valence-band top, and states are counted down to −17 eV. A shell may have gaps between its marks, so its centre is a mean and needn't be a level. Weight in a distant band can pull a mark far out, and the centre too.", "The shares of the highest filled and the lowest empty state are means over any states that are degenerate with them. Those within 0.3 eV can differ, since a flatter band nearby can outweigh that state.", "The rest of the states lies in shells that aren't named, such as most elements' outer s, or in no orbital, as between the atoms. Most metals' empty p shells aren't projected on, so their neighbours' counts and shares take in part of that weight.", "The d shell of Sc is wide enough to take in part of the neighbours' states, so its weight in the filled states can be too high.", "These states are calculated without spin–orbit coupling, which would split Br 4p.", "The remaining notes are on the crystal's structure and ground state.", "The gap of a halide in r²SCAN+rVV10 is typically 25 to 35% too narrow, by our tests."], "structure": {"cell": {"a": 8.703, "b": 12.08, "c": 9.862, "beta": 110.4}, "sites": [["K", "4e", 0, 0.3571, 0.25], ["Li", "4e", 0, 0.6871, 0.25], ["Sc", "4a", 0, 0, 0], ["Br", "4e", 0, 0.0828, 0.25], ["Br", "8f", 0.1172, 0.1944, 0.6075], ["Br", "8f", 0.196, 0.4302, 0.9501]], "relaxed_in": "r²SCAN+rVV10", "starting_structure": "a calculated one from the Alexandria database"}, "values": {"filled_shells": {"K 3p": {"electrons_per_atom": 6.0, "centre_eV": -11.8, "lower_mark_eV": -11.8, "upper_mark_eV": -11.7}, "Sc 3d": {"electrons_per_atom": 1.5, "centre_eV": null, "lower_mark_eV": null, "upper_mark_eV": -0.9}, "Br 4p": {"electrons_per_atom": 5.6, "centre_eV": -1.25, "lower_mark_eV": -2.5, "upper_mark_eV": -0.3}}, "shares_within_0.3_eV_of_the_valence_band_top_percent": {"Br 4p": 99, "Sc 3d": 1, "the rest": 1}, "shares_within_0.3_eV_of_the_conduction_band_bottom_percent": {"Sc 3d": 89, "Br 4p": 7, "the rest": 4}, "shares_of_the_highest_filled_state_percent": {"Br 4p": 99, "the rest": 1}, "shares_of_the_lowest_empty_state_percent": {"Sc 3d": 91, "Br 4p": 5, "the rest": 4}}, "ground_state": {"method": "r²SCAN+rVV10", "program": "our DFT code", "energy_above_hull_meV_per_atom": 38, "magnetic_order": "none"}, "notes_on_the_results": {"notes": ["Part of Sc 3d lies far down, among the s bands, which pull its lower mark down to −8.7 eV, and can pull its centre too, which comes out at −2.04 eV, so neither is given as a value.", "The highest energy at which K 3p holds most of the states is −11.71 eV, and the next band begins 8.25 eV above that."]}, "run_times": {"this_property": ["Our DFT code, r²SCAN+rVV10 single point with density of states (16 atoms, 48 k-points, 384-point k-mesh for the density of states): 48 s on 16 vCPUs (Intel Xeon)."]}}